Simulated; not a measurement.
{"layers_of": "NH3", "formula": "H3N", "series": "Only the coverage changes.", "face": "Rh(100)", "about": "Part of a network of reactions for the thermal atomic layer deposition of Rh on itself. The slab was cut from the crystal at rev-vdW-DF2's lattice (a = 3.811 Å), and is 7.6 Å thick, with its lowest 60% of atoms held. In rev-vdW-DF2 its surface energy is 14% above that of the lowest face that was tried, (111). In rev-vdW-DF2's tests of this slab with Cl, CO and an adatom, a finer k-mesh than the energies' moved an energy of adsorption by up to 0.01 eV (0.6%), a wider cell (where the site was the same) by 0.007 eV (0.4%), and more held layers by 0.02 eV (1.1%), where the percentages are of those energies' mean size.", "method": "Plane-wave PAW DFT in our DFT code. rev-vdW-DF2 made the structures and vibrations, from starts that learned potentials proposed, and r²SCAN+rVV10, optB88-vdW and RPBE are single points on those structures. optB88-vdW is close kin to rev-vdW-DF2, so their agreement shows little. RPBE has no dispersion, so it binds large fragments too weakly, to the slab and to each other. A star marks what is adsorbed. Energies are electronic, with no zero-point energy unless they say so. PET-MAD ran with D3 dispersion. The slab is Rh80, with its lowest 48 atoms held, in a cell of 1.16 nm² by 25 Å, with a dipole correction. Its k-mesh is 2×2 shifted for structures and 3×3 for energies, which are extrapolated from a Gaussian smearing of 0.2 eV. Each energy had a search for lower electronic states. rev-vdW-DF2's also tested for a magnet, and the other methods have spin only where it found one. Each layer is the lowest that was found with every copy whole and touching the slab, and with no atom of the slab over about 1.8 Å from its site. It has to repeat with the cell, so an order that doesn't fit is missed. Copies may not come within bonding distance, of about 1.25 single bonds, except by metal, Si or B atoms, or as bare P. Nothing here tests a layer against breaking up, or against a compound of the film.", "known_errors": ["Against 9 binding energies of H, O and small molecules on Ru, Rh and Ir, derived from measurements, the mean absolute error was 0.33 eV (29% of the mean size) in rev-vdW-DF2, 0.49 (43%) in r²SCAN+rVV10, 0.33 (29%) in optB88-vdW and 0.29 (25%) in RPBE. In rev-vdW-DF2, all of them were too strong. RPBE's error is mostly that of NH₃ and two alkanes, which it binds too weakly or not at all. In rev-vdW-DF2, 7 differences between them of over 0.2 eV (0.61 on average) were 25% off, and 100% had the right sign. So rev-vdW-DF2 missed our pass mark (0.2 eV and 25%, with differences under 50% off and 85% right in sign). Trends between faces are barely tested. No measured case had a halogen, a precursor or a large ligand, or was on Mo or a compound.", "Against the 7 densest layers seen in vacuum on Ru and Rh, the mean absolute error was 0.10 of a layer (17% of the mean size) in rev-vdW-DF2, 0.14 (23%) in r²SCAN+rVV10, 0.10 (17%) in optB88-vdW and 0.08 (14%) in RPBE. Ours end where one more molecule binds by under 30 kT, partly at assumed temperatures, and Cl's and Br's were 56% and 31% too dense in rev-vdW-DF2, though slow sticking may limit the measured ones. Against 2 measured falls of binding with coverage on Ru, the mean absolute error was 0.18 eV (41% of the mean size) in rev-vdW-DF2, 0.15 (34%) in r²SCAN+rVV10, 0.18 (40%) in optB88-vdW and 0.07 (16%) in RPBE. So rev-vdW-DF2 met our pass mark (20% in the layers, and 0.2 eV and 50% in the falls). No measured case was of a large ligand, or on Mo or a compound.", "For 42 random fragments and faces, a search twice as long from another seed differed by 0.010 eV a copy on average over 216 counts (4% of their mean change with coverage), and 0.24 at worst, where no atom of the slab had moved by over 0.8 Å. Where one had, it was 0.037 eV a copy on average over 69 counts (11% of their mean change with coverage), and 0.23 at worst.", "In 54 random cases with no spin in the narrower cells, VASP's r²SCAN+rVV10 gave the changes in a copy's mean energy with coverage within 0.011 eV of this program's on average (2.4% of their mean size), and 0.05 eV at worst."], "search": "At each count the learned potential PET-MAD began 64 to 96 relaxations, of ordered and random arrangements and of changes to the lowest. Another learned potential also ranked the lowest, with short anneals. DFT relaxed up to 6 of each count, and a lower one may exist.", "reaction": "NH3(g) → NH3*", "how_to_read": "A further copy's energy is the mean for those added since the row before. Structures have z from the clean slab's highest atom, and leave out H. Distances between copies leave out H. Only the last listed copy vibrates, with everything else still, and it needn't be a typical one.", "clean_face_in_rev-vdW-DF2": {"sides_Å": [[10.78, 0.0], [0.0, 10.78]], "repeats_of_its_smallest_cell": 16, "work_function_eV": 5.37, "highest_atoms_Å": "Rh 1.35 1.35 -1.82; Rh 1.35 4.04 -1.82; Rh 1.35 6.74 -1.82; Rh 1.35 9.43 -1.82; Rh 4.04 1.35 -1.82; Rh 4.04 4.04 -1.82; Rh 4.04 6.74 -1.82; Rh 4.04 9.43 -1.82; Rh 6.74 1.35 -1.82; Rh 6.74 4.04 -1.82; Rh 6.74 6.74 -1.82; Rh 6.74 9.43 -1.82; Rh 9.43 1.35 -1.82; Rh 9.43 4.04 -1.82; Rh 9.43 6.74 -1.82; Rh 9.43 9.43 -1.82; Rh 0.00 0.00 0.00; Rh 0.00 2.70 0.00; Rh 0.00 5.39 0.00; Rh 0.00 8.09 0.00; Rh 2.70 0.00 0.00; Rh 2.70 2.70 0.00; Rh 2.70 5.39 0.00; Rh 2.70 8.09 0.00; Rh 5.39 0.00 0.00; Rh 5.39 2.70 0.00; Rh 5.39 5.39 0.00; Rh 5.39 8.09 0.00; Rh 8.09 0.00 0.00; Rh 8.09 2.69 0.00; Rh 8.08 5.39 0.00; Rh 8.09 8.09 0.00"}, "layers": [{"copies": 1, "per_nm²": 0.9, "each_further_copy_eV": {"rev-vdW-DF2": -1.17, "r²SCAN+rVV10": -1.29, "optB88-vdW": -1.16, "RPBE": -0.64, "range": "0.65 eV, 61% of their mean size (0.13 eV without RPBE)", "signs": "agree"}, "in_rev-vdW-DF2": {"copies_by_their_bonds": {"N to 1 Rh": 1}, "bonds_to_the_slab_Å": {"N–Rh": "2.14"}, "mean_bader_charge_e": 0.18, "work_function_eV": 4.55, "largest_move_of_a_slab_atom_Å": 0.11, "the_last_copy's_wavenumbers_cm-1": "28 80 81 350 591 592 1130 1577 1579 3328 3443 3444", "structure_Å": "N -0.04 8.07 2.25"}}, {"copies": 4, "per_nm²": 3.4, "each_further_copy_eV": {"rev-vdW-DF2": -0.93, "r²SCAN+rVV10": -1.05, "optB88-vdW": -0.92, "RPBE": -0.39, "range": "0.66 eV, 80% of their mean size (0.13 eV without RPBE)", "signs": "agree"}, "mean_of_all_copies_eV": {"rev-vdW-DF2": -0.99, "r²SCAN+rVV10": -1.11, "optB88-vdW": -0.98, "RPBE": -0.45}, "in_rev-vdW-DF2": {"copies_by_their_bonds": {"N to 1 Rh": 4}, "bonds_to_the_slab_Å": {"N–Rh": "2.14"}, "to_the_nearest_other_copy_Å": "5.20 to 5.22", "mean_bader_charge_e": 0.12, "work_function_eV": 2.92, "largest_move_of_a_slab_atom_Å": 0.08, "the_last_copy's_wavenumbers_cm-1": "43 78 92 347 566 570 1047 1557 1559 3303 3434 3436", "structure_Å": "N 2.69 8.18 2.22; N 8.06 2.78 2.22; N 2.71 2.60 2.22; N 8.12 8.00 2.22"}}, {"copies": 6, "per_nm²": 5.2, "each_further_copy_eV": {"rev-vdW-DF2": -0.5, "r²SCAN+rVV10": -0.6, "optB88-vdW": -0.51, "RPBE": 0.05, "range": "0.65 eV, 157% of their mean size (0.10 eV without RPBE)", "signs": "differ, but only by RPBE's"}, "mean_of_all_copies_eV": {"rev-vdW-DF2": -0.82, "r²SCAN+rVV10": -0.94, "optB88-vdW": -0.83, "RPBE": -0.28}, "in_rev-vdW-DF2": {"copies_by_their_bonds": {"N to 1 Rh": 6}, "bonds_to_the_slab_Å": {"N–Rh": "2.16"}, "to_the_nearest_other_copy_Å": "3.96 to 4.02", "mean_bader_charge_e": 0.06, "work_function_eV": 2.47, "largest_move_of_a_slab_atom_Å": 0.09, "the_last_copy's_wavenumbers_cm-1": "83 102 145 322 530 549 1023 1547 1552 3260 3381 3404", "structure_Å": "N 2.52 10.72 2.23; N 7.91 0.04 2.23; N 0.03 3.10 2.21; N 5.39 3.10 2.21; N 5.42 7.68 2.21; N 10.78 7.67 2.21"}}, {"copies": 8, "per_nm²": 6.9, "each_further_copy_eV": {"rev-vdW-DF2": -0.29, "r²SCAN+rVV10": -0.36, "optB88-vdW": -0.32, "RPBE": 0.32, "range": "0.68 eV, 211% of their mean size (0.07 eV without RPBE)", "signs": "differ, but only by RPBE's"}, "mean_of_all_copies_eV": {"rev-vdW-DF2": -0.69, "r²SCAN+rVV10": -0.79, "optB88-vdW": -0.7, "RPBE": -0.13}, "in_rev-vdW-DF2": {"copies_by_their_bonds": {"N to 1 Rh": 8}, "bonds_to_the_slab_Å": {"N–Rh": "2.18"}, "to_the_nearest_other_copy_Å": "3.81", "mean_bader_charge_e": 0.01, "work_function_eV": 2.31, "largest_move_of_a_slab_atom_Å": 0.1, "the_last_copy's_wavenumbers_cm-1": "91 111 162 300 498 517 974 1515 1557 3205 3320 3386", "structure_Å": "N 7.80 5.12 2.23; N 11.06 2.97 2.23; N 5.12 2.41 2.23; N 2.41 -0.27 2.23; N 8.36 0.28 2.23; N 5.67 8.36 2.23; N -0.27 7.80 2.23; N 2.97 5.67 2.23"}}, {"copies": 10, "per_nm²": 8.6, "each_further_copy_eV": {"rev-vdW-DF2": 0.49, "r²SCAN+rVV10": 0.32, "optB88-vdW": 0.48, "RPBE": 1.28, "range": "0.96 eV, 149% of their mean size (0.17 eV without RPBE)", "signs": "agree"}, "mean_of_all_copies_eV": {"rev-vdW-DF2": -0.46, "r²SCAN+rVV10": -0.57, "optB88-vdW": -0.46, "RPBE": 0.15}, "in_rev-vdW-DF2": {"copies_by_their_bonds": {"N to 1 Rh": 10}, "bonds_to_the_slab_Å": {"N–Rh": "2.21 to 2.28"}, "to_the_nearest_other_copy_Å": "2.82 to 3.35", "mean_bader_charge_e": -0.02, "work_function_eV": 2.32, "largest_move_of_a_slab_atom_Å": 0.11, "the_last_copy's_wavenumbers_cm-1": "156 197 265 302 464 514 1046 1558 1575 3233 3376 3425", "structure_Å": "N 7.51 5.15 2.24; N 10.64 3.16 2.24; N 5.25 2.23 2.24; N 2.12 11.03 2.24; N 8.47 0.60 2.25; N 5.63 9.02 2.12; N 11.02 7.14 2.12; N 3.08 4.79 2.25; N 3.07 7.84 2.29; N 8.47 8.33 2.29"}}], "denser_layers": "With 11 copies PET-MAD's relaxations left no such layer: a copy rose out of contact with the slab (32 starts). DFT didn't try that count. Beyond 8 in the cell further copies are unbound against NH3(g) in every method, so those rows are forced packings. A real layer may saturate well before that.", "lower_structures": ["In rev-vdW-DF2, with 10 in the cell, a start in which a copy rose out of contact with the slab ended 1.89 eV a cell lower, so that layer is at best metastable."], "whether_the_methods_agree_on_further_copies": {"margin_eV": 0.05, "on_each_member's_sign": {"agree": 3, "disagree": 2}, "on_each_pair's_order": {"agree": 10, "disagree": 0}}, "at_equilibrium": {"about": "Which of these counts, or none, has the lowest free energy under 10 Pa of NH3 as an ideal gas. Every copy is given the last one's harmonic vibrations, or the nearest row's where that copy isn't bound as most are, with modes under 50 cm⁻¹ raised to that. The entropy of their arrangement is left out, so it's rough, and it says nothing of how fast the layer forms, or of whether it reacts instead.", "°C": [200, 300, 400], "copies": {"rev-vdW-DF2": [1, 0, 0], "r²SCAN+rVV10": [1, 0, 0], "optB88-vdW": [1, 0, 0], "RPBE": [0, 0, 0]}, "the_next_lowest_in_rev-vdW-DF2": ["0, at +0.07 eV a cell", "1, at +0.14 eV a cell", "1, at +0.35 eV a cell"]}, "run_times": ["a search for a fragment's layers with the learned potential PET-MAD (128 atoms): 1,984 s on 16 vCPUs (Intel Xeon).", "anneals by molecular dynamics, and relaxations with a learned potential, and not DFT, 5 runs (84 to 120 atoms): 111 to 130 s each on one shared H100.", "relaxations with a learned potential, and not DFT, 5 runs (84 to 120 atoms): 1 to 3 s each on one shared H100.", "rev-vdW-DF2 relaxation of a slab in our DFT code, 21 runs (80 to 120 atoms): 67 to 1,742 s each on 16 vCPUs (AMD EPYC, Intel Xeon).", "rev-vdW-DF2 single point on a slab in our DFT code, with a search for lower electronic states, 7 runs (80 to 120 atoms): 36 to 1,182 s each on 16 vCPUs (AMD EPYC, Intel Xeon).", "r²SCAN+rVV10 single point on a slab in our DFT code, with a search for lower electronic states, 6 runs (80 to 120 atoms): 157 to 605 s each on 16 vCPUs (AMD EPYC, Intel Xeon).", "optB88-vdW single point on a slab in our DFT code, with a search for lower electronic states, 6 runs (80 to 120 atoms): 58 to 234 s each on 16 vCPUs (AMD EPYC, Intel Xeon).", "RPBE single point on a slab in our DFT code, with a search for lower electronic states, 6 runs (80 to 120 atoms): 39 to 153 s each on 16 vCPUs (AMD EPYC, Intel Xeon).", "rev-vdW-DF2 force constants of an adsorbate by finite differences in our DFT code, 5 runs (84 to 120 atoms): 731 to 1,708 s each on 16 vCPUs (AMD EPYC, Intel Xeon)."]}